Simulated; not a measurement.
{"series": "The ions of Sc(NMe2)₃₋ₙ(OH)ₙ, in the gas", "what_changes": "the number of NMe2 ligands that OH replaces, n", "about": "These values are gathered from the members' own records, and the series may have further members that aren't given here. A pair of members is compared in the methods that have both. The methods disagree on it if two put it in opposite orders, each by more than any stated margin, and it's otherwise too close to tell if one is within that margin. Signs are counted likewise. A percentage is null where the mean size is within the margin. Agreement between methods doesn't show that they're right.", "quantities": [{"quantity": "the vertical ionisation energy, in eV", "methods_and_checks": ["Single points in PySCF, in a triple-zeta basis with diffuse functions (quadruple zeta for CCSD(T)), on ωB97X-D3(BJ) structures, with a shared spin–orbit shift and, unless the value is vertical, zero-point energy. A member may never have been made. The check that follows covers only the members that are marked as within it. On 24 measured vertical ionisation energies of transition metals' compounds (d⁰ and d¹⁰ halides and oxides, metallocenes and two carbonyls), ωB97M-V is off by a mean of 0.22 eV (2.3%), which passes the limit of 5% that was set beforehand, as do its trends."], "members": [{"member": "Sc(NMe2)3", "ωB97M-V": 7.58, "PBE0-D3(BJ)": 7.01, "r²SCAN-D4": 6.68, "B2GP-PLYP-D3(BJ)": 7.57}, {"member": "Sc(NMe2)2(OH)", "ωB97M-V": 7.73, "PBE0-D3(BJ)": 7.32, "r²SCAN-D4": 7.07, "B2GP-PLYP-D3(BJ)": 7.73, "CCSD(T)": 7.82}, {"member": "Sc(OH)3", "ωB97M-V": 10.77, "PBE0-D3(BJ)": 10.24, "r²SCAN-D4": 9.85, "B2GP-PLYP-D3(BJ)": 10.65, "CCSD(T)": 10.91}], "agreement": {"margin": 0.05, "all methods": {"on_each_member's_sign": {"agree": 3, "disagree": 0}, "on_each_pair's_order": {"agree": 3, "disagree": 0}}, "PBE0-D3(BJ) against ωB97M-V": {"on_each_member's_sign": {"agree": 3, "disagree": 0}, "on_each_pair's_order": {"agree": 3, "disagree": 0}, "mean_difference": -0.503, "mean_absolute_difference_as_percent_of_the_mean_size": 5.8, "mean_absolute_difference_in_changes_between_members_as_percent_of_their_mean_size": 5.0}, "r²SCAN-D4 against ωB97M-V": {"on_each_member's_sign": {"agree": 3, "disagree": 0}, "on_each_pair's_order": {"agree": 3, "disagree": 0}, "mean_difference": -0.827, "mean_absolute_difference_as_percent_of_the_mean_size": 9.5, "mean_absolute_difference_in_changes_between_members_as_percent_of_their_mean_size": 8.2}, "B2GP-PLYP-D3(BJ) against ωB97M-V": {"on_each_member's_sign": {"agree": 3, "disagree": 0}, "on_each_pair's_order": {"agree": 3, "disagree": 0}, "mean_difference": -0.0433, "mean_absolute_difference_as_percent_of_the_mean_size": 0.5, "mean_absolute_difference_in_changes_between_members_as_percent_of_their_mean_size": 3.8}, "CCSD(T) against ωB97M-V": {"on_each_member's_sign": {"agree": 2, "disagree": 0}, "on_each_pair's_order": {"agree": 1, "disagree": 0}, "mean_difference": 0.115, "mean_absolute_difference_as_percent_of_the_mean_size": 1.2, "mean_absolute_difference_in_changes_between_members_as_percent_of_their_mean_size": 1.6}}}, {"quantity": "the adiabatic ionisation energy, in eV", "methods_and_checks": ["Single points in PySCF, in a triple-zeta basis with diffuse functions (quadruple zeta for CCSD(T)), on ωB97X-D3(BJ) structures, with a shared spin–orbit shift and, unless the value is vertical, zero-point energy. A member may never have been made. Each ion has the lowest form that any start reached. Other isomers weren't searched for, and may lie lower. The check that follows covers only the members that are marked as within it. On 23 measured adiabatic ionisation energies of transition metals' compounds (small oxides, carbonyls, Cp compounds and three monofluorides), ωB97M-V is off by a mean of 0.22 eV (2.9%), which passes the limit of 5% that was set beforehand, as do its trends."], "members": [{"member": "Sc(NMe2)3", "ωB97M-V": 7.04, "PBE0-D3(BJ)": 6.88, "r²SCAN-D4": 6.74, "B2GP-PLYP-D3(BJ)": 7.04}, {"member": "Sc(NMe2)2(OH)", "ωB97M-V": 7.15, "PBE0-D3(BJ)": 7.03, "r²SCAN-D4": 6.93, "B2GP-PLYP-D3(BJ)": 7.17, "CCSD(T)": 7.27}, {"member": "Sc(OH)3", "ωB97M-V": 10.09, "PBE0-D3(BJ)": 9.85, "r²SCAN-D4": 9.66, "B2GP-PLYP-D3(BJ)": 10.19, "CCSD(T)": 10.29}], "agreement": {"margin": 0.05, "all methods": {"on_each_member's_sign": {"agree": 3, "disagree": 0}, "on_each_pair's_order": {"agree": 3, "disagree": 0}}, "PBE0-D3(BJ) against ωB97M-V": {"on_each_member's_sign": {"agree": 3, "disagree": 0}, "on_each_pair's_order": {"agree": 3, "disagree": 0}, "mean_difference": -0.173, "mean_absolute_difference_as_percent_of_the_mean_size": 2.1, "mean_absolute_difference_in_changes_between_members_as_percent_of_their_mean_size": 3.9}, "r²SCAN-D4 against ωB97M-V": {"on_each_member's_sign": {"agree": 3, "disagree": 0}, "on_each_pair's_order": {"agree": 3, "disagree": 0}, "mean_difference": -0.317, "mean_absolute_difference_as_percent_of_the_mean_size": 3.9, "mean_absolute_difference_in_changes_between_members_as_percent_of_their_mean_size": 6.9}, "B2GP-PLYP-D3(BJ) against ωB97M-V": {"on_each_member's_sign": {"agree": 3, "disagree": 0}, "on_each_pair's_order": {"agree": 3, "disagree": 0}, "mean_difference": 0.04, "mean_absolute_difference_as_percent_of_the_mean_size": 0.5, "mean_absolute_difference_in_changes_between_members_as_percent_of_their_mean_size": 3.3}, "CCSD(T) against ωB97M-V": {"on_each_member's_sign": {"agree": 2, "disagree": 0}, "on_each_pair's_order": {"agree": 1, "disagree": 0}, "mean_difference": 0.16, "mean_absolute_difference_as_percent_of_the_mean_size": 1.9, "mean_absolute_difference_in_changes_between_members_as_percent_of_their_mean_size": 2.7}}}, {"quantity": "the adiabatic electron affinity, in eV", "methods_and_checks": ["Single points in PySCF, in a triple-zeta basis with diffuse functions (quadruple zeta for CCSD(T)), on ωB97X-D3(BJ) structures, with a shared spin–orbit shift and, unless the value is vertical, zero-point energy. A member may never have been made. Each ion has the lowest form that any start reached. Other isomers weren't searched for, and may lie lower. The check that follows covers only the members that are marked as within it. On 36 measured adiabatic electron affinities of transition metals' compounds (mostly oxides and carbonyls, with only two halides), ωB97M-V is off by a mean of 0.20 eV (9.8%), which passes the limit of 12% that was set beforehand, as do its trends."], "members": [{"member": "Sc(NMe2)3", "ωB97M-V": 0.18, "PBE0-D3(BJ)": 0.34, "r²SCAN-D4": 0.42, "B2GP-PLYP-D3(BJ)": 0.26}, {"member": "Sc(NMe2)2(OH)", "ωB97M-V": 0.13, "PBE0-D3(BJ)": 0.3, "r²SCAN-D4": 0.36, "B2GP-PLYP-D3(BJ)": 0.2, "CCSD(T)": 0.28}, {"member": "Sc(OH)3", "ωB97M-V": 0.13, "PBE0-D3(BJ)": 0.31, "r²SCAN-D4": 0.35, "B2GP-PLYP-D3(BJ)": 0.2, "CCSD(T)": 0.2}], "agreement": {"margin": 0.05, "all methods": {"on_each_member's_sign": {"agree": 3, "disagree": 0}, "on_each_pair's_order": {"agree": 0, "disagree": 0, "too_close_to_tell": 3}}, "PBE0-D3(BJ) against ωB97M-V": {"on_each_member's_sign": {"agree": 3, "disagree": 0}, "on_each_pair's_order": {"agree": 0, "disagree": 0, "too_close_to_tell": 3}, "mean_difference": 0.17, "mean_absolute_difference_as_percent_of_the_mean_size": 115.9, "mean_absolute_difference_in_changes_between_members_as_percent_of_their_mean_size": null}, "r²SCAN-D4 against ωB97M-V": {"on_each_member's_sign": {"agree": 3, "disagree": 0}, "on_each_pair's_order": {"agree": 0, "disagree": 0, "too_close_to_tell": 3}, "mean_difference": 0.23, "mean_absolute_difference_as_percent_of_the_mean_size": 156.8, "mean_absolute_difference_in_changes_between_members_as_percent_of_their_mean_size": null}, "B2GP-PLYP-D3(BJ) against ωB97M-V": {"on_each_member's_sign": {"agree": 3, "disagree": 0}, "on_each_pair's_order": {"agree": 0, "disagree": 0, "too_close_to_tell": 3}, "mean_difference": 0.0733, "mean_absolute_difference_as_percent_of_the_mean_size": 50.0, "mean_absolute_difference_in_changes_between_members_as_percent_of_their_mean_size": null}, "CCSD(T) against ωB97M-V": {"on_each_member's_sign": {"agree": 2, "disagree": 0}, "on_each_pair's_order": {"agree": 0, "disagree": 0, "too_close_to_tell": 1}, "mean_difference": 0.11, "mean_absolute_difference_as_percent_of_the_mean_size": 84.6, "mean_absolute_difference_in_changes_between_members_as_percent_of_their_mean_size": null}}}, {"quantity": "the peak of the total cross section for ionisation by electrons, in Å²", "methods_and_checks": ["The binary-encounter-Bethe (BEB) model, on PySCF's Hartree–Fock orbitals with its threshold moved to DFT's ionisation energy, or on G₀W₀'s levels from ωB97X-D3(BJ). Both have core potentials beyond Ne. On 1 measured peak cross section of a transition metal's compound, BEB on Hartree–Fock's levels is off by 0.30 Å² (2.0%), but that is too few to judge."], "members": [{"member": "Sc(NMe2)3", "BEB on Hartree–Fock's levels": 27.2, "BEB on G₀W₀'s levels": 31.1}, {"member": "Sc(NMe2)2(OH)", "BEB on Hartree–Fock's levels": 21.1, "BEB on G₀W₀'s levels": 24.1}, {"member": "Sc(OH)3", "BEB on Hartree–Fock's levels": 8.78, "BEB on G₀W₀'s levels": 10.2}], "agreement": {"BEB on G₀W₀'s levels against BEB on Hartree–Fock's levels": {"on_each_member's_sign": {"agree": 3, "disagree": 0}, "on_each_pair's_order": {"agree": 3, "disagree": 0}, "mean_difference": 2.77, "mean_absolute_difference_as_percent_of_the_mean_size": 14.6, "mean_absolute_difference_in_changes_between_members_as_percent_of_their_mean_size": 13.5}}}, {"quantity": "the mean static electronic polarisability, in Å³", "methods_and_checks": ["ωB97M-V without its VV10 term, in PySCF, with all electrons in x2c-TZVPPall and diffuse functions. The polarisability is the electronic part alone, from the dipole in small static fields. The check that follows covers only the members that are marked as within it. On 16 measured polarisabilities (of hydrides, halides, three metallocenes and OsO4), ωB97M-V is off by a mean of 0.31 Å³ (3.6%), which passes the limit of 6% that was set beforehand, as do its trends."], "members": [{"member": "Sc(NMe2)3", "ωB97M-V": 21.8}, {"member": "Sc(NMe2)2(OH)", "ωB97M-V": 16.8}, {"member": "Sc(OH)3", "ωB97M-V": 6.79}]}]}